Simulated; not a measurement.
{"formula": "CsSiB3O7", "space_group": "Pna2_1", "property": "piezoelectric response", "method": {"name": "r²SCAN, from the Berry phases and stresses of strained cells, the Born charges and the vibrations at Γ, at 0 K", "program": "dft", "known_error": "In our tests of r²SCAN on three crystals like wurtzite, d₃₃ was 2 to 20% from the measured one, and a soft crystal's coefficients, or those whose electrons' and atoms' parts largely cancel, can be much further off."}, "notes": ["The coefficients are the independent ones of one domain, in Voigt's notation, with x along a and y in the plane of a and b. e is for a held strain, and d for a free crystal. Both change sign in the inverted crystal.", "The remaining notes are on the crystal's structure and ground state.", "The gap in r²SCAN is typically 20 to 30% too narrow, by our tests."], "structure": {"cell": {"a": 9.286, "b": 10.051, "c": 6.953}, "sites": [["Cs", "4a", 0.0094, 0.181, 0], ["Si", "4a", 0.2347, 0.3874, 0.4859], ["B", "4a", 0.0423, 0.7084, 0.9571], ["B", "4a", 0.1608, 0.5527, 0.1867], ["B", "4a", 0.178, 0.5068, 0.8496], ["O", "4a", 0.0811, 0.6615, 0.151], ["O", "4a", 0.0953, 0.6127, 0.8083], ["O", "4a", 0.1073, 0.8385, 0.9222], ["O", "4a", 0.1133, 0.2777, 0.441], ["O", "4a", 0.2009, 0.5272, 0.3727], ["O", "4a", 0.2073, 0.47, 0.0395], ["O", "4a", 0.2407, 0.4266, 0.7144]], "relaxed_in": "r²SCAN", "starting_structure": "a measured one from the Crystallography Open Database"}, "values": {"largest_longitudinal_e_C_per_m2": 0.12, "largest_longitudinal_d_pC_per_N": 2.1, "largest_shear_d_pC_per_N": 5.3, "size_of_hydrostatic_d_pC_per_N": 0.2, "largest_longitudinal_g_mV_m_per_N": 44.9, "largest_thickness_coupling_k2_percent": 0.2, "largest_shear_thickness_coupling_k2_percent": 0.5, "largest_clamped_film_e31f_C_per_m2": 0.11, "largest_harvesting_figure_GPa": 0.24, "e_C_per_m2": {"e15": -0.04, "e24": -0.03, "e31": -0.02, "e32": 0.0, "e33": 0.12}, "d_pC_per_N": {"d15": -5.3, "d24": -0.8, "d31": -0.6, "d32": -0.3, "d33": 1.1}, "elastic_constants_GPa": {"C11": 67.3, "C12": 18.4, "C13": 22.5, "C22": 26.7, "C23": 16.8, "C33": 126, "C44": 34.5, "C55": 8.5, "C66": 24.5}}, "ground_state": {"method": "r²SCAN", "program": "dft", "energy_above_hull_meV_per_atom": 0, "magnetic_order": "none"}, "notes_on_the_results": {"notes": ["The longitudinal e is largest in size along c, at +0.12 C/m². Of that, −0.28 comes from the electrons with the atoms held, and +0.40 from the atoms' shifts.", "A plate's most nearly longitudinal thickness vibration has a coupling k² of up to 0.2%, with the plate's normal along c. Along it, the static permittivity with the cell held is 5.2, and the stiffness against stretching is 126 GPa. A shear thickness vibration's k² is up to 0.5%, with the normal along a. Its motion is along (x, y, z) = (0.00, 0.00, 1.00), with an e of 0.04 C/m² in size and a stiffness at zero field of 8.5 GPa. The static permittivity along that normal is 5.2.", "In a film that its substrate holds in the plane, the transverse coefficient e₃₁,f, which is the charge on its faces for a stretch in the plane, is up to 0.11 C/m² in size, with the film's normal along (x, y, z) = (0.96, 0.00, 0.28). With that normal, e₃₁,f is +0.11 C/m² for a stretch along (x, y, z) = (−0.28, 0.00, 0.96), against +0.01 for one across that. Of the +0.11, −0.18 comes from the electrons with the atoms held, and +0.29 from the atoms' shifts, to which the vibration at 64 cm⁻¹ (90% Cs, by kinetic energy) gives +0.22. The harvesting figure e₃₁,f²/ε is up to 0.24 GPa, with the normal along (x, y, z) = (0.96, 0.00, 0.28), where the film's relative permittivity is 5.2.", "In size, the largest longitudinal d is 2.1 pC/N, along (x, y, z) = (0.85, 0.00, 0.53). The largest voltage coefficient g of a plate with electrodes on its faces, which is d over the free crystal's permittivity, both along its normal, is 44.9 mV m/N, along (x, y, z) = (0.85, 0.00, 0.53). The largest shear coefficient of any cut is 5.3 pC/N in size, with the field along a, and the shear in a plane that contains the field. The hydrostatic coefficient, which is the polarisation that an equal pressure on all sides gives, is 0.2 pC/N in size. For a field along the polar axis, in whichever sense gives the larger result, the least of the three principal strain coefficients is −0.6 pC/N. That is no further from zero than its error of 0.8 pC/N, so its sign isn't settled."]}, "run_times": {"this_property": ["r²SCAN DFPT Γ-point phonons, permittivity and Born charges with their ground state (48 atoms, 16 k-points, further k-points of its own for the field's response): 10 min on 16 vCPUs (Intel Xeon).", "r²SCAN single point with Berry-phase polarisation, 7 runs (48 atoms, 36 k-points): 9 to 27 s each on 16 vCPUs, summing to 2.5 min.", "Together these used 3.3 vCPU-hours."]}}